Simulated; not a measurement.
{"material": "amorphous In₅₉Sn₃₁Zn₁₀ oxide", "nominal_atomic_percent": {"In": 22.65, "O": 61.61, "Sn": 11.9, "Zn": 3.84}, "how_its_cells_were_made": "The learned potential PET-MAD-S 1.6 cooled 6 melts of about 100 atoms (starting temperature 3500 to 3900 K) at 77 to 260 K/ps, with its pressure corrected to DFT's, to 45% of their starting temperature, and then to 300 K in a few ps. VASP, in r²SCAN+rVV10 without spin, then relaxed each glass's atoms and volume at 0 K. Springs kept the hot anions from pairing. So fast a quench leaves more disorder than a real glass has, and the composition may really crystallise or unmix.", "cell": "Number 6 of 6. One cell's values scatter about the glass's.", "atoms_in_the_cell": {"In": 22, "O": 60, "Sn": 12, "Zn": 3}, "structure": {"method": "A learned potential's quench, last relaxed in r²SCAN+rVV10 by our DFT code.", "cubic_cell_side_angstrom": 10.873, "positions_angstrom": {"In": [[5.17, 8.72, 2.52], [0.62, 3.85, 7.12], [2.88, 0.81, 7.58], [0.51, 4.53, 10.83], [0.85, 7.11, 7.62], [2.56, 9.34, 5.16], [10.47, 7.76, 0.07], [8.36, 2.3, 6.3], [0.57, 1.19, 4.85], [8.39, 0.89, 9.88], [10.1, 1.21, 1.89], [2.03, 7.04, 2.74], [3.29, 5.83, 5.85], [10.38, 10.27, 7.39], [4.42, 2.48, 4.36], [6.95, 0.68, 3.52], [2.49, 8.94, 10.58], [2.97, 0.67, 2.21], [6.95, 8.08, 5.44], [5.98, 6.12, 0.04], [6.13, 2.81, 8.88], [8.1, 7.58, 8.4]], "O": [[7.31, 5.23, 1.66], [9.97, 10.73, 3.61], [9.26, 8.03, 1.87], [10.57, 4.66, 8.84], [5.16, 4.11, 10.39], [7.75, 2.88, 10.27], [8.74, 8.57, 10.08], [6.61, 1.9, 5.27], [7.5, 3.77, 7.58], [9.72, 3.75, 5.92], [3.88, 9.89, 1.11], [7.42, 4.85, 4.67], [9.94, 8.31, 7.53], [1.59, 3.1, 5.37], [3.53, 8.26, 3.63], [9.87, 0.93, 6.17], [2.31, 5.2, 7.63], [8.9, 7.68, 4.7], [2.72, 7.76, 6.75], [6.54, 8.7, 7.58], [8.14, 1.9, 2.38], [4.48, 5.68, 1.72], [4.2, 1.55, 6.19], [3.99, 1.72, 0.56], [2.34, 5.57, 4.14], [0.9, 8.2, 4.2], [4.84, 0.69, 3.33], [9.18, 10.7, 0.65], [5.58, 3.36, 2.5], [4.88, 4.05, 7.65], [2.56, 4.08, 10.52], [9.77, 5.8, 0.23], [1.41, 10.53, 6.56], [1.27, 8.28, 1.25], [4.37, 6.64, 9.32], [7.89, 6.38, 6.64], [1.18, 7.68, 9.54], [10.59, 2.6, 0.13], [1.6, 2.31, 8.39], [6.65, 10.77, 10.67], [4.25, 9.87, 6.71], [6.09, 7.19, 3.74], [0.05, 2.47, 3.26], [6.84, 10.14, 5.26], [4.85, 4.53, 4.94], [7.04, 9.7, 2.63], [10.21, 5.35, 3.51], [10.28, 0.5, 9.1], [1.18, 0.55, 1.06], [0.23, 5.88, 6.17], [7.33, 5.91, 9.37], [4.84, 1.13, 8.68], [2.41, 10.85, 9.56], [2.88, 2.96, 2.8], [4.3, 9.17, 9.51], [7.38, 1.03, 7.87], [2.16, 0.18, 4.03], [5.16, 6.68, 6.46], [6.18, 8.02, 0.77], [1.38, 5.16, 1.78]], "Sn": [[5.95, 5.27, 3.23], [3.66, 4.81, 9.03], [0.97, 1.33, 10.08], [5.83, 0.35, 6.61], [6.34, 4.97, 6.46], [3.94, 3.69, 1.21], [10.04, 8.8, 3.55], [4.57, 8.14, 7.83], [4.68, 0.1, 10.4], [9.32, 5.66, 5.27], [1.12, 4.09, 3.54], [7.75, 9.28, 0.82]], "Zn": [[8.71, 4.56, 9.37], [7.32, 3.22, 1.35], [9.1, 5.87, 2.03]]}}, "density": {"method": "The volume that VASP's r²SCAN+rVV10 gave after the learned potential's quench.", "known_error": "It was 4% from the measured density (root mean square) in 45 oxide glasses and dense films.", "g_per_cm3": 6.6}, "thermal_conductivity": {"method": "Calculated by the harmonic theory of Allen and Feldman, in r²SCAN+rVV10 without spin, by our plane-wave PAW DFT code. That relaxed the cell's atoms again at its volume, to 0.003 eV/Å, and found its force constants by perturbation theory, at 500 eV and Γ. They were interpolated to 4×4×4 wavevectors, with the long-ranged forces of the Born charges. A mode's diffusivity sums its couplings to the others by the heat flux, and we gave that sum's delta function a Gaussian's standard deviation of 1 meV, which is four spacings of the lower half of the modes. The modes have Bose–Einstein statistics, and the structure is frozen at every temperature. Anharmonicity, the long free paths of sound waves, any electrons' heat and a film's interfaces are left out.", "known_error": "It usually reads low, and it failed its check on films. For about 55 bulk oxide glasses at room temperature, it gave a median 0.8 of the measured value, and 0.65 to 1.1 for eight in ten. About a quarter of those were measured as diffusivities, which we multiplied by our own heat capacities. For 19 oxide and nitride films the median was 0.8 too, but that range was 0.5 to 1.6, and it predicted the changes between one laboratory's films no better than assuming none. In–Zn and In–Ga–Zn oxides read 0.45 to 0.75, and no oxide of Hf or Zr could be checked. Other temperatures are nearly unchecked, and the cold values can be much lower still, as Si₃N₄'s was at 100 K.", "at_300_k_w_per_m_k": 0.788, "along_x_y_and_z_at_300_k_w_per_m_k": [0.797, 0.723, 0.845], "by_temperature_w_per_m_k": {"100 K": 0.46, "150 K": 0.595, "200 K": 0.685, "250 K": 0.746, "300 K": 0.788, "400 K": 0.839, "500 K": 0.867, "600 K": 0.883}}, "dielectric_response": {"method": "Perturbation theory in r²SCAN+rVV10 by our DFT code, on a shifted 2×2×2 mesh, with the ions' part from the harmonic modes at Γ. One soft mode can dominate that part in a cell.", "known_error": "These weren't themselves checked against measurements. In 356 oxide cells both constants were a median 2% above those of a method in VASP, whose static constant erred by about 25% against measured oxides. That one was 1.6 to 1.8 times too high for five of nine films with much La or Zr, and only 0.4 to 0.6 of the four highest measured constants, those of Nb₂O₅, SrTa₂O₆, LaLuO₃ and a bismuth borate.", "electronic_dielectric_constant": 4.36, "static_dielectric_constant": 14.4, "mean_born_charges_e": {"In": 3.26, "O": -2.11, "Sn": 4.0, "Zn": 2.2}}, "notes_on_the_results": {"remarks": ["2 of the 6 melts showed Bragg peaks at first, and ended amorphous only when cooled again, faster."]}, "run_times": ["r²SCAN+rVV10 relaxation, perturbation theory with a field and Allen–Feldman sums in our DFT code (97 atoms): 619 s on 16 vCPUs (AMD EPYC)."]}